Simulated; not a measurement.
{"formula": "KCu2H3Se2O10", "space_group": "C2/m", "property": "surface energy and band edges", "of": {"face": "(1 1 -2)", "terminations": ["Cu, with 2 O at 0.54 Å beneath it as cut", "2 O, with HO2 at 0.43 Å beneath it as cut"]}, "method": {"name": "r²SCAN on a slab", "program": "dft"}, "notes": ["The cut breaks 8.2 Cu–O (1.94 to 2.34 Å) and 3.3 K–O (2.72 Å) bonds per nm², besides 3.3 H···O (1.93 Å) hydrogen bonds, for the two new faces together.", "The slab's two sides differ, so its energy and stress are their means, and any pair of numbers is in the order of the terminations.", "The slab is bare and stoichiometric. A learned potential (PET-OMat) chose its cut.", "The remaining notes are on the crystal's structure and ground state.", "r²SCAN can choose the wrong magnetic order, or give one to a crystal that really has none."], "caution": "Some of these results are doubtful; see the notes after them.", "values": {"mean_surface_energy_J_per_m2": null, "ionisation_energy_eV": null, "electron_affinity_eV": null}, "structure": {"cell": {"a": 9.129, "b": 6.422, "c": 7.897, "beta": 117.76}, "sites": [["K", "2a", 0, 0, 0], ["Cu", "4f", 0.25, 0.25, 0.5], ["H", "2c", 0, 0, 0.5], ["H", "4i", 0.197, 0, 0.7066], ["Se", "4i", 0.4229, 0, 0.2119], ["O", "4i", 0.1508, 0, 0.5673], ["O", "4i", 0.3024, 0, 0.9829], ["O", "4i", 0.3134, 0, 0.329], ["O", "8j", 0.0412, 0.2876, 0.2709]], "relaxed_in": "r²SCAN", "starting_structure": "a calculated one from the Materials Cloud three-dimensional crystals database, as copied in the data set Massive Atomic Diversity", "slab": {"atoms": 108, "thickness_A": 20.2, "surface_cell": {"a": 5.58, "b": 10.94, "gamma": 86.0}}}, "ground_state": {"method": "r²SCAN", "program": "dft", "energy_above_hull_meV_per_atom": 0, "magnetic_order": "ferromagnetic", "kind_of_order_is_decided_in_this_method": false}, "notes_on_the_results": {"notes": ["As cut, the slab has an electric field inside, from a polar cut or from charge that passes between its sides, and it wasn't relaxed. Another termination of this face needn't have one. Such a field tilts a slab's levels, and makes its energy depend on its thickness. So its figures are unreliable, and none is given as a value.", "The remaining notes are on the crystal's structure and ground state.", "The magnetic order is undecided, since the lowest states are too close to rank with confidence.", "Without a U, the gap in r²SCAN of a compound with moments on an open d shell can be several times too narrow."], "on_the_method": {"known_error": "None applies, since it gives no value."}}, "run_times": {"this_property": ["The learned potential PET-OMat, first guess at the structure, which DFT may not use (18 atoms): 8 s on 4 vCPUs (Intel Xeon).", "The learned potential PET-OMat, screening and relaxations of candidate slabs, 5 runs (at most 96 atoms): from 88 s (1 face) to 12 min (12 faces) on 16 vCPUs (AMD EPYC), summing to 22 min.", "r²SCAN single point, 24 runs (spin-polarised): from 17 s (18 atoms, 96 k-points) to 12 min (72 atoms, 70 k-points, cell with vacuum) on 16 vCPUs, summing to 90 min.", "r²SCAN single point, 4 runs (18 atoms, spin-polarised): from 20 s (60 k-points) to 31 s (72 k-points) on 4 vCPUs (AMD EPYC), summing to 1.7 min.", "r²SCAN relaxation in a fixed cell, 5 runs (spin-polarised, cell with vacuum): from 81 s (72 atoms, 6 k-points, 6 steps) to 6.2 min (108 atoms, 12 k-points, 8 steps) on 16 vCPUs (AMD EPYC), summing to 18 min.", "r²SCAN single point with band energies, 2 runs (spin-polarised, cell with vacuum): 6.1 min (108 atoms, 18 k-points, bands at 22 k-points) and 9.8 min (72 atoms, 70 k-points, bands at 29 k-points) on 16 vCPUs (AMD EPYC).", "r²SCAN single point with band energies (18 atoms, 45 k-points, bands at 1 k-point, spin-polarised): 12 s on 4 vCPUs (AMD EPYC).", "HSE06 single point with band energies (18 atoms, 45 k-points, bands at 2 k-points, spin-polarised): 45 s on 16 vCPUs (AMD EPYC).", "HSE06 single point, 2 runs (spin-polarised, cell with vacuum): 6.3 min (54 atoms, 12 k-points) and 7.2 min (72 atoms, 6 k-points) on 16 vCPUs (AMD EPYC).", "Together these used 43 vCPU-hours.", "These runs were for 6 cuts of its faces together."]}}